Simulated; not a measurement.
{"formula": "MgZrPd2Al2", "space_group": "P-3m1", "property": "Bader charges", "method": {"name": "r²SCAN, with Bader's analysis of the density", "program": "our DFT code", "known_error": "In our tests on over 100 crystals, our DFT code's and VASP's mean charges of an element differed by 0.01 e in the median, and by about 0.3 e at most, in perchlorates, where our DFT code's match a calculation with all the electrons."}, "notes": ["A Bader charge is not an oxidation state: in a salt it's usually smaller, and in an alloy it also counts how the atoms share the space.", "Our own script averages the atoms' charges, and gives any maximum of the density on a bond between two like atoms of a non-metal or metalloid to those atoms.", "Electrons between the atoms, as in an electride, count as an atom's unless the density has a maximum there."], "structure": {"cell": {"a": 4.402, "c": 6.035}, "sites": [["Mg", "1a", 0, 0, 0], ["Zr", "1b", 0, 0, 0.5], ["Pd", "2d", "1/3", "2/3", 0.2425], ["Al", "2d", "1/3", "2/3", 0.7698]], "relaxed_in": "r²SCAN", "starting_structure": "a calculated one from the Alexandria database"}, "values": {"mean_charges_e": {"Mg": 1.59, "Zr": 1.45, "Pd": -2.59, "Al": 1.07}, "mean_basin_volumes_Å3": {"Mg": 5.6, "Zr": 15.3, "Pd": 28.9, "Al": 11.3}}, "ground_state": {"method": "r²SCAN", "program": "our DFT code", "energy_above_hull_meV_per_atom": 109, "magnetic_order": "none"}, "run_times": {"this_property": ["Our DFT code, r²SCAN single point with Bader charges (6 atoms, 972 k-points): 24 s on 4 vCPUs (Intel Xeon)."]}}